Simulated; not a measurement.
{"formula": "YCu2Al5", "space_group": "Immm", "property": "optical response and colour of a metal", "method": {"name": "r²SCAN", "program": "dft", "known_error": "In our tests on 21 metals, its reflectance near 633 nm missed the measured one by 4 percentage points in the median, but by 19 to 28 in copper, TiN and AuAl₂, and in an earlier test by 38 in VN."}, "notes": ["The spectrum is that of independent particles, without local fields or spin–orbit coupling. The free electrons' damping isn't calculated, but taken as 0.1 eV. The transitions between bands are smeared by 0.1 eV, and their lifetimes, which would smooth peaks and dips, are left out.", "A reflectance is a flat surface's at normal incidence, and the colour is that of its mirror reflection in daylight. They and ε are means over polarisations. The film is free-standing and has that mean ε, and the sunlight is AM1.5G. The sphere is far smaller than the wavelength, and a value for a range is a mean over photon energy. The dip is the lowest clear local minimum from 390 to 750 nm, and its place is only rough.", "r²SCAN puts the filled d bands of Cu too high, so any transitions from them begin too low, in a true metal by some tenths of an eV.", "The lowest plasmon is taken as the first energy at which ε₁ rises through zero with an ε₂ under 2, or under 5 if that zero is sharp. The strongest peak of energy loss can lie far higher. Over 8 eV ε₁ often grazes zero, so the plasmon can be many eV wide, and another zero could have counted. Its energy hasn't been tested against measurement."], "values": {"unscreened_plasma_energy_of_free_electrons_eV": 4.81, "least_unscreened_plasma_energy_over_polarisations_eV": 4.29, "polarisation_of_plasmon_and_onset": "along a", "lowest_plasmon_eV": 15.18, "interband_onset_eV": null, "reflectance_percent": {"450 nm": 66, "550 nm": 64, "633 nm": 59, "650 nm": 59}, "permittivity_at_633_nm": {"ε1": 4.7, "ε2": 33}, "dip_in_reflectance": {"wavelength_nm": 650, "reflectance_percent": 59}, "interband_ε2": {"0.5 eV": 40, "0.75 eV": 36, "1 eV": 39, "1.25 eV": 38, "1.5 eV": 34, "2 eV": 34, "3 eV": 21, "5 eV": 5.5}, "colour_CIELAB": {"L*": 84, "a*": -3, "b*": -2, "C*": 3}, "sunlight_absorbed_by_an_opaque_piece_percent": 36, "daylight_through_a_10_nm_film_percent": 11, "width_of_hyperbolic_range_eV": 0.0, "absorption_of_a_small_sphere_in_water_um2_per_um3": {"400 to 700 nm": 8.9, "700 to 1350 nm": 3.8}, "mean_interband_ε2_from_800_to_2500_nm": 37}, "structure": {"cell": {"a": 3.927, "b": 7.174, "c": 9.477}, "sites": [["Y", "2a", 0, 0, 0], ["Cu", "4j", 0.5, 0, 0.2464], ["Al", "2d", 0.5, 0, 0.5], ["Al", "8l", 0, 0.1878, 0.348]], "relaxed_in": "r²SCAN", "starting_structure": "a calculated one from the Alexandria database"}, "ground_state": {"method": "r²SCAN", "program": "dft", "energy_above_hull_meV_per_atom": 12, "magnetic_order": "none"}, "notes_on_the_results": {"notes": ["The free electrons' plasma energy is 4.81 eV (5.4 along a, 4.3 along b and 4.7 along c). The plasmon is given for light polarised along a, where the crystal conducts best. That polarisation's ε₁ first rises through zero at 1.25 eV, but with an ε₂ of 31 that is too damped to count as a plasmon. The lowest zero that is sharp, or has little loss, is the plasmon at 15.18 eV.", "For light polarised along a, the ε₂ of the transitions between bands is already over 1 at 0.3 eV, the lowest energy that is looked at, so no onset is given. A clear window, in which it stays under 1 just above the plasmon, is looked for only where the plasmon lies under 5 eV.", "The absorption of a small sphere of it in water has no strong, clear peak between 0.5 and 5 eV, but rises to 75 μm² per μm³ by 5 eV. The sphere's plasmon needs ε₁ near −3.5 and a small ε₂.", "From 0.73 eV to 1.25 eV, ε₁ is negative for one polarisation and positive for another, and that is the widest of several such stretches. But to count as hyperbolic it has to be larger in size than ε₂ in both, and no such range is 0.05 eV wide. Within that stretch it comes nearest at 0.91 eV, where ε is −8.1 + 33i along a, 10 + 42i along b and 8.2 + 45i along c."]}, "run_times": {"this_property": ["r²SCAN single point with independent-particle optics (8 atoms, 540 k-points, 46 empty bands): 8.3 min on 4 vCPUs (AMD EPYC)."]}}